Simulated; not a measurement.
{"formula": "H2SeO4", "space_group": "P2_12_12_1", "property": "relaxed structure and formation energy", "method": {"name": "r²SCAN+rVV10", "program": "dft", "known_error": "On molecular and organic crystals with hydrogen in our tests, none with a Hubbard U, it put 14 formation energies 0.1 eV per atom below their measured enthalpies, and made volumes 5% too small, on average. Its competing phases and elements may have used any of our builds. Put on one zero, their energies agreed within 0.13 meV per atom in nine of ten, but about one magnetic run in fifty ended in another state."}, "notes": ["A learned potential took the relaxation's first steps, and DFT finished it. No distortion of lower symmetry was looked for, except any that an order of spins or orbitals brings, so the crystal may be unstable against one.", "The hull is built from a list of measured and predicted phases of these elements, in the same method. Most of those were relaxed by a learned potential and then loosely by DFT, which in a few left the potential's cell as it was.", "The formation energy leaves out zero-point energy, which matters with so much hydrogen.", "The cohesive energy is relative to free atoms, and not to free molecules.", "A label such as H1 counts that element's sites, in the structure's order.", "In a crystal of molecules, the gap in r²SCAN+rVV10 was typically 35 to 45% narrower than by G₀W₀ in our tests."], "structure": {"cell": {"a": 4.568, "b": 8.078, "c": 8.208}, "sites": [["H", "4a", 0.1996, 0.2264, 0.2033], ["H", "4a", 0.2458, 0.5432, 0.0004], ["Se", "4a", 0.1896, 0.9597, 0.1193], ["O", "4a", 0.0344, 0.8748, 0.2746], ["O", "4a", 0.0476, 0.1428, 0.5349], ["O", "4a", 0.0664, 0.5209, 0.5191], ["O", "4a", 0.15, 0.8576, 0.6692]], "relaxed_in": "r²SCAN+rVV10", "before_relaxation": {"source": "a measured one from the Crystallography Open Database", "space_group": "P2_12_12_1", "cell": {"a": 4.623, "b": 8.181, "c": 8.542}, "sites": [["H", "4a", 0.208, 0.228, 0.215], ["H", "4a", 0.24, 0.542, 0.011], ["Se", "4a", 0.175, 0.958, 0.118], ["O", "4a", 0.027, 0.88, 0.264], ["O", "4a", 0.063, 0.148, 0.54], ["O", "4a", 0.068, 0.521, 0.514], ["O", "4a", 0.166, 0.854, 0.665]]}}, "values": {"formation_energy_eV_per_atom": -0.783, "energy_above_hull_meV_per_atom": 19, "cohesive_energy_eV_per_atom": 3.46, "band_gap_eV": 4.32, "gap_is_direct": false, "least_direct_gap_eV": 4.39, "density_g_per_cm3": 3.18, "volume_Å3_per_atom": 10.82, "magnetic_order": "none", "dimensions_of_bonding": 0, "is_polar": false, "nearest_neighbours_Å": {"H–O": 1.01, "Se–O": 1.61}, "neighbours": {"H1 and H2": "1 O at 1.01 Å, facing 1 O at 1.59 to 1.62 Å (O–H···O 170 to 178°)", "Se": "4 O (2 at 1.61 and 2 at 1.70 Å) [SeO₄ tetrahedron, angles 102 to 117°]", "O1": "1 Se at 1.61 Å", "O2": "1 H at 1.59 Å (bonded to another atom) and 1 Se at 1.61 Å", "O3 and O4": "1 H at 1.01 Å and 1 Se at 1.70 Å"}, "lowest_mixture_of_other_formulas": [{"formula": "(H3O)HSeO4", "space_group": "Pbca", "share_of_atoms": 0.714, "formation_energy_eV_per_atom": -0.89, "structure_is_from": "the Materials Project"}, {"formula": "SeO2", "space_group": "P4_2/mbc", "share_of_atoms": 0.214, "formation_energy_eV_per_atom": -0.753, "structure_is_from": "the Materials Project"}, {"formula": "O2", "space_group": "C2/m", "share_of_atoms": 0.071, "formation_energy_eV_per_atom": -0.068, "structure_is_from": "the Materials Project"}], "energy_above_that_mixture_meV_per_atom": 19}, "measured": ["Measured at an unlisted temperature: a = 4.623 Å, b = 8.181 Å and c = 8.542 Å (Moodenbaugh et al., Physical Review B 28, 3501, 1983; COD 1535485). The relaxed volume is 6.2% smaller. In the measured cell, the relaxed fractional coordinates put every atom within 0.11 Å of its measured place.", "Measured: density 2.95 g/cm³ (288 K).", "Measured: density 3.004 g/cm³ (288 K).", "Measured: density 2.9508 g/cm³ (288 K).", "Measured: formation enthalpy -530.1 kJ/mol, or -0.7849 eV/atom (298 K).", "Measured: formation enthalpy -530.5 kJ/mol (298.15 K).", "Measured: formation enthalpy -530.1 kJ/mol (298 K).", "Measured: volume 11.54 Å³/atom (diffraction)."], "notes_on_the_results": {"notes": ["Its volume ends 6% smaller than in the measured structure from which it began. The calculation leaves out thermal and zero-point expansion.", "The strongest bonds, judged by their lengths, form separate H₂SeO₄ groups, and the shortest contact between those is H–O at 1.59 Å. Between atoms other than H it is O–O at 2.60 Å.", "The formation energy is relative to H₂ molecules, trigonal Se and O₂ molecules.", "Another structure of this formula, one built by analogy with a form of H₂SO₄, in space group P2_1/c, lies 5 meV per atom above the crystal, which counts as a tie, and has nearly the same volume.", "No moments survive from a start with parallel spins.", "The band gap is indirect, from a point near k = (0.45, 0, 0) to Γ. The least direct gap lies at Γ. Here k is in the reciprocal axes of the conventional cell."]}, "run_times": {"relaxation_and_ground_state": ["r²SCAN+rVV10 single point (28 atoms, 45 k-points, spin-polarised): 11 s on 16 vCPUs (AMD EPYC).", "r²SCAN+rVV10 relaxation, 2 runs (28 atoms): 13 s (128 k-points, 2 steps) and 20 s (45 k-points, 12 steps) on 16 vCPUs (AMD EPYC).", "r²SCAN+rVV10 single point with band energies, 3 runs (28 atoms, 45 k-points): from 8 s (bands at 7 k-points) to 14 s (bands at 67 k-points) on 16 vCPUs (AMD EPYC), summing to 32 s.", "Together these used 20 vCPU-minutes."]}}